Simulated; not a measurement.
{"formula": "Ba2CaWO6", "space_group": "Fm-3m", "property": "refractive index and optical absorption", "method": {"name": "r²SCAN by independent particles, moved to HSE06's gap, without excitons, local fields, phonons or spin–orbit coupling", "program": "dft", "known_error": "In our tests on 54 crystals with direct gaps over 1.2 eV, it missed the refractive index measured below the gap by 3% on average, while Abbe numbers were about a quarter too high, and absorption near the edge was often only half the measured."}, "notes": ["If p, d or f levels of W form a band edge, spin–orbit coupling mixes them, which can brighten a weak or forbidden transition, though not one that parity forbids.", "The onsets share the error of HSE06's gap. In our tests on 35 oxides of early transition metals to which it gave over 4 eV, HSE06's gap was always wider than the measured one, mostly an edge of absorption, by 1.0 eV on average.", "The remaining notes are on the crystal's structure and ground state.", "In a wide-gap oxide of Ti, V, Nb, Ta, Mo or W, the gap in r²SCAN is typically 0 to 15% below the measured edge of absorption, by our tests."], "structure": {"cell": {"a": 8.405}, "sites": [["Ba", "8c", 0.25, 0.25, 0.25], ["Ca", "4a", 0, 0, 0], ["W", "4b", 0.5, 0.5, 0.5], ["O", "24e", 0.2711, 0, 0]], "relaxed_in": "r²SCAN", "starting_structure": "a calculated one from the Materials Project"}, "values": {"refractive_index_at_long_wavelengths": 2.05, "electronic_permittivity": 4.2, "refractive_index_at_589_nm": 2.1, "abbe_number": 28, "onset_of_direct_absorption_at_1_per_μm_eV": 4.68, "onset_above_band_gap_eV": 0.41, "onset_of_direct_absorption_at_10_per_μm_eV": 4.85, "direct_absorption_at_589_nm_per_μm": 0, "efficiency_of_an_ideal_solar_cell_0.5_μm_thick_by_direct_absorption_percent": 0.0}, "measured": ["The measured optical gap is 3.6 eV, at room temperature, from the onset of optical absorption, for the crystal whose published structure has space group I4/m (quoted by Berger and Neaton, Physical Review B, 2012).", "A measured optical gap includes the effect of vibrations, which usually narrow it, by as much as 1 eV in the widest gaps. The exciton's binding lowers it too, and only some calculations include that. It can lie above a calculated one where the gap is indirect or forbidden, or where it is read from a Tauc plot, which depends on the kind of transition that is assumed."], "ground_state": {"method": "r²SCAN", "program": "dft", "energy_above_hull_meV_per_atom": 0, "magnetic_order": "none"}, "notes_on_the_results": {"notes": ["Every transition is moved up by 1.00 eV, which makes the least direct gap 4.32 eV, as in HSE06. The band gap in HSE06 is 4.27 eV, and without phonons nothing is absorbed between the two.", "The transition across r²SCAN's least direct gap, at X, is forbidden or nearly so: its Kane energy 2|p|²/m is under 0.01 eV. The first transition at that point whose mean Kane energy is 1 eV or more lies 0.52 eV higher.", "Direct absorption that is under 1 per μm, but can still matter in a thick piece, begins at the least direct gap of 4.32 eV.", "Up to 11 eV, the mean ε₂, smoothed, has peaks of 7.9 at 5.9 eV and 4.9 at 9.1 eV."]}, "run_times": {"this_property": ["HSE06 single point (10 atoms, 4×4×4 k-mesh): 8 s on 16 vCPUs (AMD EPYC).", "r²SCAN single point with independent-particle optics, 2 runs (10 atoms, 5×5×5 k-mesh): 3 s (1 k-point for the optics, 37 empty bands) and 53 s (52 empty bands) on 4 vCPUs (AMD EPYC).", "Together these used 5.9 vCPU-minutes."]}}